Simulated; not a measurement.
{"formula": "SrLaInO4", "space_group": "Pca2_1", "property": "relaxed structure and formation energy", "method": {"name": "r²SCAN", "program": "dft", "known_error": "On oxides and halides in our tests, it missed measured formation enthalpies by 0.07 eV per atom and volumes by 1% on average. Its competing phases and elements may have used any of our builds. Put on one zero, their energies agreed within 0.13 meV per atom in nine of ten, but about one magnetic run in fifty ended in another state."}, "notes": ["A learned potential took the relaxation's first steps, and DFT finished it. No distortion of lower symmetry was looked for, except any that an order of spins or orbitals brings, so the crystal may be unstable against one.", "The hull is built from a list of measured and predicted phases of these elements, in the same method. Most of those were relaxed by a learned potential and then loosely by DFT, which in a few left the potential's cell as it was.", "A label such as O1 counts that element's sites, in the structure's order.", "Our list of phases has no other structure of this formula, so none was compared.", "The relaxed crystal is itself among the listed phases, one from the Materials Project.", "The gap in r²SCAN is typically 20 to 30% too narrow, by our tests."], "values": {"formation_energy_eV_per_atom": -2.826, "energy_above_hull_meV_per_atom": 35, "cohesive_energy_eV_per_atom": 5.61, "band_gap_eV": 3.49, "gap_is_direct": true, "least_direct_gap_eV": 3.49, "density_g_per_cm3": 6.15, "volume_Å3_per_atom": 15.62, "magnetic_order": "none", "dimensions_of_bonding": 3, "is_polar": true, "nearest_neighbours_Å": {"In–O": 2.15, "La–O": 2.38, "Sr–O": 2.41}, "neighbours": {"Sr": "6 O at 2.41 to 2.78 Å [3 more O at 3.39 to 3.49 Å]", "La": "6 O at 2.38 to 2.68 Å [2 more O at 3.52 to 3.58 Å]", "In": "6 O at 2.15 to 2.27 Å [InO₆ octahedron, angles 85 to 96°]", "O1": "2 In at 2.16 Å (154° apart), 1 Sr at 2.49 Å and 2 La at 2.64 and 2.68 Å", "O2": "2 In at 2.15 Å (149° apart), 1 La at 2.43 Å and 2 Sr at 2.69 and 2.78 Å", "O3": "1 In at 2.19 Å, 1 La at 2.38 Å and 2 Sr at 2.41 and 2.50 Å", "O4": "1 In at 2.27 Å, 2 La at 2.38 and 2.41 Å and 1 Sr at 2.63 Å"}, "shortest_distances_of_other_pairs_Å": {"La–In": 3.23, "Sr–In": 3.27, "Sr–La": 3.74, "Sr–Sr": 3.9, "La–La": 3.92}, "lowest_mixture_of_other_formulas": [{"formula": "SrIn2O4", "space_group": "Pnma", "share_of_atoms": 0.5, "formation_energy_eV_per_atom": -2.242, "structure_is_from": "the Materials Project"}, {"formula": "La2O3", "space_group": "P-3m1", "share_of_atoms": 0.357, "formation_energy_eV_per_atom": -3.683, "structure_is_from": "the Materials Project"}, {"formula": "SrO", "space_group": "Fm-3m", "share_of_atoms": 0.143, "formation_energy_eV_per_atom": -2.976, "structure_is_from": "the Materials Project"}], "energy_above_that_mixture_meV_per_atom": 35}, "structure": {"cell": {"a": 12.557, "b": 5.945, "c": 5.86}, "sites": [["Sr", "4a", 0.1477, 0.2067, 0], ["La", "4a", 0.146, 0.6932, 0.4808], ["In", "4a", 0.0005, 0.2461, 0.4895], ["O", "4a", 0.0281, 0.46, 0.7804], ["O", "4a", 0.0324, 0.9511, 0.69], ["O", "4a", 0.1696, 0.3008, 0.4138], ["O", "4a", 0.1744, 0.7756, 0.0823]], "relaxed_in": "r²SCAN", "before_relaxation": {"source": "a calculated one from the Materials Project", "space_group": "Pca2_1", "cell": {"a": 12.539, "b": 5.982, "c": 5.991}, "sites": [["Sr", "4a", 0.1468, 0.2191, 0], ["La", "4a", 0.1462, 0.7008, 0.4715], ["In", "4a", 0.0007, 0.2464, 0.484], ["O", "4a", 0.0305, 0.4708, 0.7643], ["O", "4a", 0.0343, 0.9598, 0.6928], ["O", "4a", 0.1716, 0.3126, 0.4047], ["O", "4a", 0.1771, 0.7802, 0.0825]]}}, "notes_on_the_results": {"notes": ["Through its 6 O, Sr shares a face with 1 In, edges with 1 La and 2 In, and corners with 4 Sr (Sr–O–Sr 105 to 154°), 6 La and 2 In. Through its 6 O, La shares a face with 1 In, edges with 1 Sr and 2 In, and corners with 6 Sr, 4 La (La–O–La 110 to 158°) and 2 In. Through its 6 O, In shares faces with 1 Sr and 1 La, edges with 2 Sr and 2 La, and corners with 2 Sr, 2 La and 4 In (In–O–In 149 to 154°).", "The formation energy is relative to fcc Sr (ferromagnetic in r²SCAN, unlike the real metal; the moments lower that metal by about 8 meV per Sr atom), double hcp La, tetragonal In and O₂ molecules.", "No moments survive from a start with parallel spins.", "The band gap is direct, at Γ."]}, "run_times": {"relaxation_and_ground_state": ["The learned potential PET-MAD, first guess at the structure, which DFT may not use (28 atoms): 10 s on 4 vCPUs (AMD EPYC).", "r²SCAN single point (28 atoms, 24 k-points, spin-polarised): 44 s on 4 vCPUs (AMD EPYC).", "r²SCAN single point (28 atoms, 100 k-points): 17 s on 16 vCPUs (AMD EPYC).", "r²SCAN relaxation (28 atoms, 24 k-points, 5 steps): 16 s on 16 vCPUs (AMD EPYC).", "r²SCAN single point with band energies (28 atoms, 24 k-points, bands at 56 k-points): 27 s on 16 vCPUs (AMD EPYC).", "r²SCAN single point with band energies (28 atoms, 24 k-points, bands at 4 k-points): 22 s on 4 vCPUs (AMD EPYC).", "Together these used 21 vCPU-minutes."]}}